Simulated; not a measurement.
{"film": "TiSi2", "face": "C54-TiSi₂(131)", "precursor": "Ti(CH3)2Cp2", "co_reactants": ["SiH4"], "abbreviations": {"CpH": "cyclopentadiene, C5H6", "Cp": "cyclopentadienyl, C5H5"}, "about": "A calculated cycle of thermal atomic layer deposition (ALD), in growth on one face of the film itself, so it says nothing of nucleation on another material. Its values are calculated, and use a measurement only where they say so. The precursor and the process may never have been tried, and volatility wasn't calculated. * marks an adsorbed species, (g) a gas and (s) a solid. Formulas show which atoms are joined, and no multiple bonds.", "caveat": "In rev-vdW-DF2's tests of this slab with Cl, CO and an adatom, a finer k-mesh than the energies' moved an energy of adsorption by up to 0.01 eV (0.8%), a wider cell (where the site was the same) by 0.008 eV (0.5%), and more held layers by 0.01 eV (0.7%), where the percentages are of those energies' mean size. By rev-vdW-DF2's static energies this ending would take up more Si even at the film's Si-poor limit, so a lone fragment here binds to a face that would probably be partly covered. The film is taken to be this form of the crystal, though it may grow in another, or be amorphous.", "series": ["Thermal ALD on C54-TiSi₂(131) with SiH4, in which the metal's precursor changes", "Thermal ALD on C54-TiSi₂(131) from Ti(CH3)2Cp2, in which the co-reactant changes", "Thermal ALD from Ti(CH3)2Cp2 and SiH4, in which the film or its face changes"], "conditions": "Ti(CH3)2Cp2 at 10 Pa for 2 s, then SiH4 at 100 Pa for 10 s, each followed by 5 s in vacuum.", "method": {"slab": "The slab was cut from the crystal at rev-vdW-DF2's lattice (a = 4.805, b = 8.267, c = 8.541 Å), and is 7.5 Å thick, with its lowest 50% of atoms held and Si and Ti outermost. In rev-vdW-DF2 its surface energy is 10% above that of the lowest face that was tried, (111), at chemical potentials midway between those of the film's equilibria with its two neighbouring solids.", "dft": "Plane-wave PAW DFT in our DFT code. Each adsorbed fragment and each step was calculated alone on a slab about 11 to 14 Å wide. Learned potentials proposed poses and paths, and rev-vdW-DF2 gave the structures and the adsorbates' harmonic vibrations. r²SCAN+rVV10, optB88-vdW and RPBE are single points on those. optB88-vdW is close kin to rev-vdW-DF2, so their agreement shows little. RPBE has no dispersion, and can leave a molecule unbound on those structures, which acts as a false barrier to its landing, so its kinetics means little for bulky precursors.", "network": "The steps were listed by rule: the loss of each ligand, the scissions of small fragments, chosen transfers of H and of ligands, and the ways to volatile products. A step outside that list may be faster. A metal complex or silane that any of our cycles doses is taken only in the pose in which it lands, even where a step makes it on the face. Some have a form that is lower by 0.2 to about 2 eV, so such a step can be far too slow. A larger ligand breaks down only by the one or two routes that a rough search with the learned potential PET-MAD found easiest, and takes H in one order. That choice matters: for one Ru precursor, adding other cycles' carbon fragments cut the growth 7 to 600 times, and the precursor's own deposition thousands of times.", "rates": "Harmonic transition-state theory, on the adsorbates' own modes less a saddle's lowest, with those under 50 cm⁻¹ raised to that, and ideal gases with their full entropy. There's no tunnelling, and equivalent paths count once. Diffusion and a molecule's landing in its adsorbed state are assumed to have no barrier. An atom joins or leaves a solid, with no barrier, as a bare adatom. On a flat face a lone one usually lies well above the solid, so the last ligand may leave more easily at a real step or island. A metal atom can also do so with one of the face's O, as at a kink, and in a further run with one halogen. Either can give etching, which may or may not be real. Where DFT's layers of a compound film's own elements, or of Al or Zn, gather into islands, atoms also pass straight between those and the solids, which can speed etching as well as growth, though a step's values are a lone adatom's. Other atoms first have to leave theirs.", "simulation": "Our own mean-field rate equations, with 15 sites a nm² and nothing fitted to measurements, ran from the clean face for up to 100 cycles. Residues can go on building up for thousands, so even a growth that isn't marked as still changing may later fall, or stop. By-products never return, one with a metal, Si or B but no C or H leaves no faster than its vapour pressure in that functional allows (where it isn't also a reactant, and the calculated solids and 100 Pa of O2 can make it up; RPBE's is often many powers of ten above the others', and can give false etching), and the face keeps its structure. In a cycle, residues stay on top and block the face, and a solid that their chemical potentials favour is only noted. The precursor was also run by itself, on the steps that all its cycles on this face share, and once more with its metal's carbides, nitrides, oxides and phosphides free to grow and one atomic layer of the film within reach. Any carbon of its own can also become graphite, with no barrier, in a third such run, and in no other. In those three its own O, and its N except on a nitride, are crowded as its other fragments are. No other solid has a surface of its own, so the model can miss the growth of an oxide that ends a real window. The cycles ended sooner only where they repeated exactly, or were very slow to integrate. Any others are marked as still changing if their deposit varied by over 5% plus 0.005 atoms a nm² in the last 30, unless they swing. A swing's mean can depend on the time steps. The metal and each calculated compound of the film's two elements can grow, with no barrier to nucleation or to mixing, though a bare metal atom reaches a compound only through its pure solid, and one atomic layer of the earlier film can react in each cycle, or in the whole of a reactant's run by itself. Many windows rest on that depth. Si or B that nothing takes up stays adsorbed, so its dose limits itself by assumption. Bare foreign adatoms that are under 1e-20 a site name no solid, unless the face also holds islands of them, or bare carbon chains.", "crowding": "A fragment's binding weakens as in DFT's layers of it, or of one with the same two or more atoms other than H, and steeply beyond the densest, which a small cell can make too sharp for a large ligand. Any other, and NH3, is raised by the layer's spreading pressure times its van der Waals footprint, and if it's volatile by at most its binding. Any attraction in DFT's layers is left out, unless single atoms gather into islands. A gas with a calculated vapour pressure counts as volatile above 1e-4 Pa, a sharp switch that can itself start or stop the growth. Only this cycle's own layers lend their curves, so another cycle on this face may crowd the same fragment differently. A molecule that may lie on top of the layer takes almost no room, so one that evaporates slowly can pile up past a layer. A metal complex's saddle is raised as its reactants are, and any other by the mean of its two sides. There are no hydrogen bonds between unlike species, so NH3 and H2O are hindered too much. In 5678 of our rev-vdW-DF2 calculations of a fragment or a saddle in a layer of another, made after this rule was chosen, the mean rise was 0.52 eV, and 0.80 eV by this rule, whose mean error was 0.50 eV (77% of the rises' mean size). 40% of those layers were of O, CO, Cl or F, and 75% on pure metals. A full layer can jam, since a step's products need their whole size in it, which can give a false lack of growth. Growth can be very sensitive to those sizes: making one residue 7% smaller cut one cycle's a hundredfold, and giving fragments that differ only in H their own sizes, in place of one, moved some onsets by over 200 K, in several functionals alike. The model also assumes that H crowds only H, that bare metal atoms crowd only each other, that a co-reactant's own O, N, halogen, Si, B, Al or Zn species crowd only each other (but for O beside a halide or oxide precursor), and that all the rest crowd each other. In DFT's layers those groups do crowd each other. The assumption stands in for a real layer's defects and for reactions on top of it, so the groups' amounts can add up to more than a real face holds. One further run has a single group. Where a layer was calculated in two cells, and its lone fragment binds more strongly in the wider one than in the narrower, that gain is left out, as is any smaller repulsion."}, "checks_against_measurements": ["This model missed our pass mark against published processes (70% of each outcome right, and temperatures within 50 K, better than guessing their median and 75% in order). So did an earlier version, whose cases guided its changes. It ran at its own doses, on flat faces, and is fitted to no case, but wasn't built blind to any. Growth counted, self-limited or not, at any temperature that the paper tried, unless one foreign solid stayed favoured. The figures are rev-vdW-DF2's. Its new cases are too few for a pass. Of 6 processes that grew the metal, it grew it in 3, but all of those are just old cases with one more dose. In 6 that grew an oxide or a nitride, it grew no metal, but nothing else either. For 7 precursors, its temperatures of decomposition were a mean 219 K from the published ones (42% of the absolute temperature; +162 K with its sign), or 120 K (23%; +40 K) if their carbon can become graphite, against 85 K for guessing their median. Many of the published ones are only upper bounds, and one is disputed. On the old cases, which are no test of the changes, it grew the metal in 19 of the 24 that did (RPBE in 4, and rev-vdW-DF2 in 2 if every adsorbate crowds every other), and wrongly in 3 of the 11 that didn't. It was off by 78 K (16%; +58 K) in 18 lowest reported temperatures of growth, against 47 K for guessing, and by 267 K (50%; +255 K) in 8 of decomposition, or 126 K (24%; +37 K) with graphite, against 86 K. Temperatures outside 50 to 650 °C count as those ends, and without graphite 9 of the 15 precursors didn't decompose below 650 °C. Most of the processes that grew the metal burn the ligands of Ru, Rh or Ir, and none confirms the model's growth from a chloride, or of a silicide or an aluminide.", "The model also missed our pass mark on published processes for Co, Cu, Ni, Pt, W and four nitrides, with no silicide or aluminide among them. They were listed beforehand, but the model was then changed after runs on closely related cycles, and a few weren't calculated. In rev-vdW-DF2 it grew the metal in 13 of 15 that did (7 if every adsorbate crowds every other, and 4 in RPBE), though two of those were only a Cu precursor's own decomposition. The count stayed at 13 until more of nitrogen's steps were added, which made it 14, but that came after these results had been seen, so the gain is no test. It grew the metal in just 2 of 12 more that had been set aside as poorer tests. It grew a conducting nitride in 2 of 10 that did, and only from 450 °C. Of 28 that gave an oxide, another nitride or nothing, it wrongly grew the conductor in 11 (4 with that crowding), and nothing in 14. With O₂ or O₃ as the only co-reactant, all 12 processes of Co, Cu, Ni and W really gave oxides, but it gave the metal in 7. It was off by a mean 122 K (23% of the absolute temperature; +89 K with its sign) in 11 lowest reported temperatures of growth, most of all on the nitrides, against 79 K for guessing their median. In 11 temperatures of decomposition, many only bounds and none on Cu or Ni, it was off by 264 K (51%; +264 K), or 135 K (26%; +84 K) with graphite, against 66 K. Those figures count as 650 °C the 2 that didn't grow below that, and the 7 that didn't decompose (1 with graphite).", "Against the tabulated enthalpies of 26 whole reactions of 12 precursors (halides, carbonyls and RuO₄), for each molecule of precursor, the mean absolute error was 1.57 eV (47% of the mean size) in rev-vdW-DF2, 1.59 (47%) in r²SCAN+rVV10, 1.94 (57%) in optB88-vdW and 1.76 (52%) in RPBE. Every one was too far uphill in every method, so the methods' spread doesn't show this error. VASP repeated three of them in all but RPBE, and was a further 0.05 to 0.36 eV uphill (2% to 13% of the error). In rev-vdW-DF2, 93 differences between them of over 0.3 eV (5.1 on average) were 15% off, and 95% had the right sign. So rev-vdW-DF2 missed our pass mark (0.5 eV and 15%). For 3 that burn two precursors' ligands, the mean absolute error was 5.53 eV (8.9% of the mean size) in rev-vdW-DF2, 4.46 (7.1%) in r²SCAN+rVV10, 5.67 (9.1%) in optB88-vdW and 4.88 (7.8%) in RPBE. So rev-vdW-DF2 missed our pass mark (the same).", "Against 15 barriers of small molecules on Ru, Rh, Ir and NiAl, derived from measurements (three are those of functionals that match molecular beams, one of them RPBE), the mean absolute error was 0.41 eV (46% of the mean size) in rev-vdW-DF2, 0.50 (55%) in r²SCAN+rVV10, 0.35 (39%) in optB88-vdW and 0.16 (18%) in RPBE. On average rev-vdW-DF2 put the 7 from the gas 0.56 eV (77%) too low, the 5 splittings on the surface 0.29 eV (31%) too low and the 3 recombinations 0.28 eV (22%) too high. In rev-vdW-DF2, 29 differences between them of over 0.2 eV (0.87 on average) were 58% off, and 86% had the right sign. So rev-vdW-DF2 missed our pass mark (0.2 eV and 25%, with differences under 50% off and 85% right in sign). RPBE met it. Trends between faces are barely tested. No measured case had a halogen, a precursor or a large ligand, or was on Mo or a silicide.", "Against 9 binding energies of H, O and small molecules on Ru, Rh and Ir, derived from measurements, the mean absolute error was 0.33 eV (29% of the mean size) in rev-vdW-DF2, 0.49 (43%) in r²SCAN+rVV10, 0.33 (29%) in optB88-vdW and 0.29 (25%) in RPBE. In rev-vdW-DF2, all of them were too strong. RPBE's error is mostly that of NH₃ and two alkanes, which it binds too weakly or not at all. In rev-vdW-DF2, 7 differences between them of over 0.2 eV (0.61 on average) were 25% off, and 100% had the right sign. So rev-vdW-DF2 missed our pass mark (0.2 eV and 25%, with differences under 50% off and 85% right in sign). Trends between faces are barely tested. No measured case had a halogen, a precursor or a large ligand, or was on Mo or a compound."], "this_network": {"fragments": 72, "steps": {"with a saddle": 98, "with no saddle on their lowest proposed path": 2, "with an estimated top": 5}, "layers": 12}, "how_steps_are_given": "Each functional's list is the reaction energy and the barrier (electronic, in eV), and log10 of the rate constant per second at 200, 300 and 400 °C. All are for the bare face, and count from reactants that lie apart, so crowding changes them. A rate is the constant times each reactant's coverage, and a landing's is for one site at its dose's pressure. The bonds and the prefactor are rev-vdW-DF2's, and the prefactor goes with the electronic barrier at 300 °C. The lists of fastest steps rank only scissions, chosen transfers and desorption, and not additions or most other reverse steps, which may be faster.", "cycle": {"simulation": "rev-vdW-DF2's at 400 °C", "outcome": "no growth of TiSi2, with solid SiC favoured", "route": "A closed route for one unit of film, which doesn't run at any useful rate. It's pieced together from the commonest steps in any of that simulation's cycles, with a preference for taking up a co-reactant and for ordinary by-products.", "net": {"reaction": "Ti(CH3)2Cp2(g) + 2 SiH4(g) → TiSi2(s) + 6 C2H4(g)", "electronic energy, and free energy at 200, 300 and 400 °C with each gas at 1 bar, in eV": {"rev-vdW-DF2": [0.59, -1.46, -1.96, -2.45], "r²SCAN+rVV10": [0.92, -1.13, -1.63, -2.12], "optB88-vdW": [0.92, -1.13, -1.63, -2.12], "RPBE": [-0.34, -2.39, -2.89, -3.38]}, "agreement": "The functionals agree on the sign at 300 °C, where they differ by up to 1.26 eV, or 62% of its mean size.", "by_other_methods": {"about": "Enthalpy at 298 K, partly from measurement. The gases and the solid's free atoms are in each method, in Gaussians, with rev-vdW-DF2's vibrations. The atoms condense by their elements' measured enthalpies of sublimation (CRC Handbook, 2000), and a compound forms from its elements in rev-vdW-DF2. It has no spin–orbit coupling, whose lowering of a heavy atom would put deposition further downhill. No rate or simulation uses it. Against the tabulated enthalpies of 12 reductions of gaseous halides and oxides by H₂, the mean absolute error was 0.46 eV (20% of the mean size) in ωB97M-V, 0.55 (23%) in ωB97M(2) and 0.35 (15%) in CCSD(T). So ωB97M-V missed our pass mark (0.5 eV and 15%). On the 26 reactions by which the slabs' methods were checked, the mean absolute error was 0.72 eV (21% of the mean size) in ωB97M-V, 0.85 (25%) in ωB97M(2) and 0.32 (9.4%) in CCSD(T). On the 3 that burn ligands, the mean absolute error was 1.68 eV (2.7% of the mean size) in ωB97M-V, 1.68 (2.7%) in ωB97M(2) and 0.32 (2.1%) in CCSD(T) (on the 1 that gave a value). No scored case had Rh or Ir.", "enthalpy_at_25_°C_eV": {"CCSD(T)": 0.49, "ωB97M-V": 0.19, "ωB97M(2)": 0.68}}}, "doses": [{"dose": "Ti(CH3)2Cp2", "sum": "Ti(CH3)2Cp2(g) + 14 C2* + 2 Si* → TiSi2(s) + 2 cyclo[CCCHCHCH]* + 10 CCHC*", "steps": [{"step": "Ti(CH3)2Cp2(g) → Ti(CH3)2Cp2*", "rev-vdW-DF2": [-1.87, 0.0, 3.7, 3.7, 3.7], "r²SCAN+rVV10": [-1.99, 0.0, 3.7, 3.7, 3.7], "optB88-vdW": [-1.94, 0.0, 3.7, 3.7, 3.7], "RPBE": [-0.45, 0.0, 3.0, 2.3, 1.9]}, {"step": "Ti(CH3)2Cp2* → Ti(CH3)Cp2* + CH3*", "rev-vdW-DF2": [-1.23, 0.45, 9.3, 10.1, 10.6], "r²SCAN+rVV10": [-1.17, 0.33, 10.6, 11.2, 11.6], "optB88-vdW": [-1.11, 0.39, 10.0, 10.7, 11.1], "RPBE": [-0.49, 0.11, 13.0, 13.1, 13.1], "bonds_at_the_saddle": "Ti–C 3.60 Å", "log10_prefactor": 14.1}, {"step": "Ti(CH3)Cp2* → Ti(CH3)(Cp)* + (Cp)*", "rev-vdW-DF2": [-1.5, 0.17, 11.1, 11.5, 11.7], "r²SCAN+rVV10": [-1.54, 0.14, 11.5, 11.7, 11.9], "optB88-vdW": [-1.46, 0.15, 11.3, 11.6, 11.8], "RPBE": [-1.6, 0.08, 12.0, 12.2, 12.3], "bonds_at_the_saddle": "Ti–C 2.86 Å", "log10_prefactor": 12.9}, {"step": "Ti(CH3)(Cp)* → Ti(Cp)* + CH3*", "rev-vdW-DF2": [0.67, 1.04, 2.2, 4.1, 5.5], "r²SCAN+rVV10": [0.58, 1.16, 1.0, 3.1, 4.6], "optB88-vdW": [0.65, 1.04, 2.2, 4.1, 5.4], "RPBE": [0.54, 1.05, 2.1, 4.1, 5.4], "bonds_at_the_saddle": "Ti–C 3.96 Å", "log10_prefactor": 13.3}, {"step": "C2* → 2 C*", "times": "4", "rev-vdW-DF2": [0.7, 1.68, -4.4, -1.4, 0.8], "r²SCAN+rVV10": [0.61, 1.81, -5.9, -2.6, -0.2], "optB88-vdW": [0.44, 1.49, -2.4, 0.3, 2.2], "RPBE": [0.84, 1.74, -5.1, -1.9, 0.4], "bonds_at_the_saddle": "C–C 2.20 Å", "log10_prefactor": 13.4}, {"step": "CH3* → CH2* + H*", "times": "2", "rev-vdW-DF2": [0.02, 0.8, 5.5, 6.7, 7.6], "r²SCAN+rVV10": [0.04, 0.84, 5.0, 6.3, 7.3], "optB88-vdW": [0.06, 0.83, 5.1, 6.4, 7.4], "RPBE": [0.19, 0.89, 4.5, 5.9, 6.9], "bonds_at_the_saddle": "C–H 1.67 Å", "log10_prefactor": 13.7}, {"step": "CH2* → CH* + H*", "times": "2", "rev-vdW-DF2": [0.16, 0.8, 5.6, 7.0, 7.9], "r²SCAN+rVV10": [0.13, 0.88, 4.8, 6.2, 7.3], "optB88-vdW": [0.1, 0.83, 5.3, 6.7, 7.6], "RPBE": [0.25, 0.82, 5.4, 6.7, 7.7], "bonds_at_the_saddle": "C–H 1.66 Å", "log10_prefactor": 13.9}, {"step": "CH* → C* + H*", "times": "2", "rev-vdW-DF2": [0.74, 1.53, -1.9, 0.7, 2.6], "r²SCAN+rVV10": [0.84, 1.72, -4.0, -1.0, 1.1], "optB88-vdW": [0.7, 1.61, -2.8, 0.0, 2.0], "RPBE": [0.85, 1.56, -2.3, 0.4, 2.3], "bonds_at_the_saddle": "C–H 1.71 Å", "log10_prefactor": 14.2}, {"step": "Ti(Cp)* → Ti(cyclo[CCHCHCHCH])* + H*", "rev-vdW-DF2": [0.33, 0.92, 4.3, 5.8, 6.8], "r²SCAN+rVV10": [1.05, 2.9, 4.7, 5.9], "optB88-vdW": [0.41, 0.97, 3.8, 5.4, 6.5], "RPBE": [0.66, 1.04, 3.1, 4.8, 6.0], "bonds_at_the_saddle": "C–H 1.71 Å", "log10_prefactor": 13.9}, {"step": "Ti(cyclo[CCHCHCHCH])* → Ti* + cyclo[CCHCHCHCH]*", "note": "Its top is the highest of several saddles.", "rev-vdW-DF2": [0.44, 1.86, -6.2, -2.8, -0.4], "r²SCAN+rVV10": [0.49, 1.84, -6.0, -2.6, -0.2], "optB88-vdW": [0.42, 1.77, -5.2, -2.0, 0.3], "RPBE": [0.55, 1.83, -5.9, -2.5, -0.1], "bonds_at_the_saddle": "Ti–C 3.77 Å", "log10_prefactor": 13.6}, {"step": "Ti* → Ti(s)", "reaction_energy_eV": {"rev-vdW-DF2": -0.28, "r²SCAN+rVV10": -0.21, "optB88-vdW": -0.27, "RPBE": -0.27}}, {"step": "1/2 Ti(s) + Si* → 1/2 TiSi2(s)", "times": "2", "reaction_energy_eV": {"rev-vdW-DF2": -0.21, "r²SCAN+rVV10": -0.22, "optB88-vdW": -0.13, "RPBE": -0.18}}, {"step": "Ti(Cp)* + (Cp)* → TiCp2*", "rev-vdW-DF2": [0.14, 0.88, 2.7, 4.3, 5.4], "r²SCAN+rVV10": [0.23, 1.07, 0.6, 2.6, 4.0], "optB88-vdW": [0.17, 0.86, 2.8, 4.5, 5.6], "RPBE": [0.41, 1.01, 1.3, 3.2, 4.5], "bonds_at_the_saddle": "Ti–C 3.44 Å", "log10_prefactor": 12.1}, {"step": "TiCp2* → Ti(cyclo[CCHCHCHCH])(Cp)* + H*", "rev-vdW-DF2": [0.03, 0.88, 4.8, 6.2, 7.2], "r²SCAN+rVV10": [0.04, 0.93, 4.3, 5.8, 6.8], "optB88-vdW": [0.02, 0.93, 4.3, 5.8, 6.8], "RPBE": [0.04, 0.94, 4.1, 5.6, 6.7], "bonds_at_the_saddle": "C–H 1.61 Å", "log10_prefactor": 13.9}, {"step": "Ti(cyclo[CCHCHCHCH])(Cp)* → Ti(Cp)* + cyclo[CCHCHCHCH]*", "rev-vdW-DF2": [-0.05, 0.58, 6.6, 7.7, 8.5], "r²SCAN+rVV10": [-0.15, 0.6, 6.4, 7.5, 8.3], "optB88-vdW": [-0.04, 0.63, 6.1, 7.3, 8.1], "RPBE": [-0.14, 0.48, 7.7, 8.6, 9.2], "bonds_at_the_saddle": "Ti–C 3.05 Å", "log10_prefactor": 12.8}, {"step": "cyclo[CCHCHCHCH]* → cyclo[CCCHCHCH]* + H*", "times": "2", "rev-vdW-DF2": [0.05, 0.95, 4.8, 6.3, 7.3], "r²SCAN+rVV10": [0.01, 0.94, 4.9, 6.4, 7.4], "optB88-vdW": [0.09, 1.03, 3.9, 5.5, 6.7], "RPBE": [0.23, 1.13, 2.9, 4.7, 6.0], "bonds_at_the_saddle": "C–H 1.44 Å", "log10_prefactor": 14.6}, {"step": "C2* + H* → CHC*", "times": "10", "rev-vdW-DF2": [-0.15, 0.78, 5.1, 6.6, 7.6], "r²SCAN+rVV10": [-0.16, 0.83, 4.6, 6.1, 7.2], "optB88-vdW": [-0.17, 0.81, 4.7, 6.2, 7.3], "RPBE": [-0.21, 0.79, 5.0, 6.5, 7.5], "bonds_at_the_saddle": "C–H 1.62 Å", "log10_prefactor": 13.4}, {"step": "CHC* + C* → CCHC*", "times": "10", "rev-vdW-DF2": [-0.67, 0.82, 3.7, 5.3, 6.4], "r²SCAN+rVV10": [-0.6, 0.92, 2.6, 4.4, 5.6], "optB88-vdW": [-0.59, 0.88, 3.1, 4.8, 6.0], "RPBE": [-0.82, 0.77, 4.3, 5.7, 6.8], "bonds_at_the_saddle": "C–C 2.12 Å", "log10_prefactor": 12.5}]}, {"dose": "SiH4", "sum": "2 cyclo[CCCHCHCH]* + 10 CCHC* + 2 SiH4(g) → 6 C2H4(g) + 14 C2* + 2 Si*", "steps": [{"step": "cyclo[CCCHCHCH]* → CCHCHCHC*", "times": "2", "rev-vdW-DF2": [0.48, 1.59, -2.8, 0.1, 2.1], "r²SCAN+rVV10": [0.45, 1.65, -3.4, -0.4, 1.7], "optB88-vdW": [0.42, 1.56, -2.5, 0.3, 2.3], "RPBE": [0.53, 1.6, -2.9, 0.0, 2.0], "bonds_at_the_saddle": "C–C 2.03 Å", "log10_prefactor": 14.1}, {"step": "CCHCHCHC* → CHCHCHC* + C*", "times": "2", "rev-vdW-DF2": [0.32, 1.74, -4.6, -1.5, 0.7], "r²SCAN+rVV10": [0.25, 1.85, -5.8, -2.4, -0.1], "optB88-vdW": [0.25, 1.71, -4.2, -1.2, 1.0], "RPBE": [0.42, 1.89, -6.2, -2.8, -0.4], "bonds_at_the_saddle": "C–C 2.35 Å", "log10_prefactor": 13.8}, {"step": "CHCHCHC* → CCHCHC* + H*", "times": "2", "rev-vdW-DF2": [0.52, 1.0, 3.7, 5.4, 6.6], "r²SCAN+rVV10": [0.62, 1.13, 2.3, 4.2, 5.5], "optB88-vdW": [0.52, 1.06, 3.1, 4.9, 6.1], "RPBE": [0.6, 1.09, 2.7, 4.5, 5.8], "bonds_at_the_saddle": "C–H 1.61 Å", "log10_prefactor": 14.2}, {"step": "CCHCHC* → CHCHC* + C*", "times": "2", "rev-vdW-DF2": [0.52, 1.6, -3.3, -0.4, 1.6], "r²SCAN+rVV10": [0.39, 1.67, -4.0, -1.0, 1.1], "optB88-vdW": [0.39, 1.52, -2.5, 0.2, 2.2], "RPBE": [0.56, 1.71, -4.5, -1.4, 0.8], "bonds_at_the_saddle": "C–C 2.43 Å", "log10_prefactor": 13.6}, {"step": "CHCHC* → CCHC* + H*", "times": "2", "rev-vdW-DF2": [0.26, 0.92, 4.6, 6.1, 7.2], "r²SCAN+rVV10": [0.33, 1.04, 3.4, 5.1, 6.3], "optB88-vdW": [0.27, 0.98, 4.0, 5.6, 6.7], "RPBE": [0.34, 1.03, 3.5, 5.2, 6.4], "bonds_at_the_saddle": "C–H 1.66 Å", "log10_prefactor": 14.2}, {"step": "CCHC* → CHC* + C*", "times": "12", "rev-vdW-DF2": [0.67, 1.49, -1.9, 0.9, 2.8], "r²SCAN+rVV10": [0.6, 1.52, -2.1, 0.6, 2.6], "optB88-vdW": [0.59, 1.47, -1.6, 1.1, 2.9], "RPBE": [0.82, 1.59, -2.9, 0.0, 2.1], "bonds_at_the_saddle": "C–C 2.12 Å", "log10_prefactor": 14.0}, {"step": "SiH4(g) → SiH4*", "times": "2", "rev-vdW-DF2": [-1.11, 0.0, 5.2, 5.1, 5.1], "r²SCAN+rVV10": [-1.18, 0.0, 5.2, 5.1, 5.1], "optB88-vdW": [-1.02, 0.0, 5.2, 5.1, 5.1], "RPBE": [-0.44, 0.0, 5.2, 5.1, 5.1]}, {"step": "CHC* → C2* + H*", "times": "6", "rev-vdW-DF2": [0.15, 0.93, 4.2, 5.8, 6.9], "r²SCAN+rVV10": [0.16, 0.99, 3.6, 5.3, 6.5], "optB88-vdW": [0.17, 0.98, 3.7, 5.3, 6.5], "RPBE": [0.21, 1.0, 3.5, 5.2, 6.4], "bonds_at_the_saddle": "C–H 1.62 Å", "log10_prefactor": 14.0}, {"step": "SiH4* → SiH3* + H*", "times": "2", "rev-vdW-DF2": [-0.57, 0.07, 12.8, 12.9, 13.0], "r²SCAN+rVV10": [-0.65, 0.09, 12.7, 12.8, 12.9], "optB88-vdW": [-0.52, 0.09, 12.6, 12.7, 12.8], "RPBE": [-0.57, 0.06, 12.9, 13.0, 13.0], "bonds_at_the_saddle": "Si–H 2.00 Å", "log10_prefactor": 13.5}, {"step": "SiH3* → SiH2* + H*", "times": "2", "rev-vdW-DF2": [-0.07, 0.37, 9.9, 10.6, 11.0], "r²SCAN+rVV10": [-0.07, 0.4, 9.7, 10.3, 10.8], "optB88-vdW": [-0.06, 0.36, 10.0, 10.7, 11.1], "RPBE": [-0.03, 0.41, 9.5, 10.2, 10.7], "bonds_at_the_saddle": "Si–H 2.75 Å", "log10_prefactor": 13.8}, {"step": "SiH2* → SiH* + H*", "times": "2", "rev-vdW-DF2": [0.02, 0.31, 10.5, 11.0, 11.4], "r²SCAN+rVV10": [0.13, 0.35, 10.1, 10.7, 11.1], "optB88-vdW": [0.03, 0.34, 10.2, 10.7, 11.2], "RPBE": [0.09, 0.32, 10.4, 10.9, 11.3], "bonds_at_the_saddle": "Si–H 2.15 Å", "log10_prefactor": 13.7}, {"step": "SiH* → Si* + H*", "times": "2", "rev-vdW-DF2": [-0.06, 0.19, 11.5, 11.9, 12.1], "r²SCAN+rVV10": [-0.04, 0.22, 11.2, 11.6, 11.8], "optB88-vdW": [-0.04, 0.22, 11.2, 11.6, 11.8], "RPBE": [-0.04, 0.19, 11.6, 11.9, 12.1], "bonds_at_the_saddle": "Si–H 1.98 Å", "log10_prefactor": 13.5}, {"step": "CHC* + H* → CH2C*", "times": "6", "rev-vdW-DF2": [-0.49, 0.59, 6.8, 7.9, 8.7], "r²SCAN+rVV10": [-0.53, 0.59, 6.7, 7.9, 8.7], "optB88-vdW": [-0.55, 0.59, 6.8, 7.9, 8.7], "RPBE": [-0.68, 0.53, 7.4, 8.5, 9.2], "bonds_at_the_saddle": "C–H 1.72 Å", "log10_prefactor": 13.1}, {"step": "CH2C* + H* → CH2CH*", "times": "6", "rev-vdW-DF2": [-0.22, 0.53, 8.0, 8.9, 9.6], "r²SCAN+rVV10": [-0.28, 0.55, 7.8, 8.8, 9.5], "optB88-vdW": [-0.22, 0.58, 7.5, 8.5, 9.3], "RPBE": [-0.25, 0.54, 7.9, 8.9, 9.5], "bonds_at_the_saddle": "C–H 1.68 Å", "log10_prefactor": 13.6}, {"step": "CH2CH* + H* → C2H4*", "times": "6", "rev-vdW-DF2": [0.0, 0.85, 3.7, 5.3, 6.5], "r²SCAN+rVV10": [-0.04, 0.91, 3.1, 4.8, 6.1], "optB88-vdW": [-0.01, 0.86, 3.6, 5.3, 6.4], "RPBE": [-0.16, 0.77, 4.5, 6.0, 7.0], "bonds_at_the_saddle": "C–H 1.52 Å", "log10_prefactor": 12.8}, {"step": "C2H4* → C2H4(g)", "times": "6", "rev-vdW-DF2": [1.35, 1.35, 3.5, 5.9, 7.6], "r²SCAN+rVV10": [1.51, 1.51, 1.8, 4.5, 6.4], "optB88-vdW": [1.31, 1.31, 4.0, 6.3, 7.9], "RPBE": [0.65, 0.65, 11.0, 12.1, 12.8], "log10_prefactor": 17.8}, {"step": "2 C* → C2*", "times": "8", "rev-vdW-DF2": [-0.7, 0.98, 2.5, 4.3, 5.5], "r²SCAN+rVV10": [-0.61, 1.2, 0.1, 2.3, 3.9], "optB88-vdW": [-0.44, 1.04, 1.8, 3.7, 5.0], "RPBE": [-0.84, 0.9, 3.3, 5.0, 6.1], "bonds_at_the_saddle": "C–C 2.20 Å", "log10_prefactor": 12.9}]}]}, "competing_reactions": {"fastest_steps_of_each_reactant_and_ligand": {"Ti(CH3)2Cp2*": [{"step": "Ti(CH3)2Cp2* → Ti(CH3)Cp2* + CH3*", "values": "as above"}, {"step": "Ti(CH3)2Cp2* + H* → Ti(CH3)2(Cp)* + CpH*", "note": "Its top isn't a converged saddle, but is held where a learned potential's was.", "rev-vdW-DF2": [-1.42, 6.8, 7.7, 8.3], "r²SCAN+rVV10": [-1.38, 0.47, 7.1, 8.0, 8.6], "optB88-vdW": [-1.24, 6.7, 7.6, 8.3], "RPBE": [-0.69, 6.7, 7.6, 8.3], "log10_prefactor": 12.1}, {"step": "Ti(CH3)2Cp2* → Ti(CH2)(CH3)Cp2* + H*", "rev-vdW-DF2": [-0.13, 0.77, 5.5, 6.7, 7.5], "r²SCAN+rVV10": [0.02, 0.83, 4.9, 6.2, 7.1], "optB88-vdW": [0.08, 0.81, 5.1, 6.4, 7.3], "RPBE": [1.11, 1.11, 1.7, 3.3, 4.5], "bonds_at_the_saddle": "C–H 1.80 Å", "log10_prefactor": 13.5}, {"step": "Ti(CH3)2Cp2* → Ti(CH3)2Cp2(g)", "rev-vdW-DF2": [1.87, 1.87, -1.4, 2.0, 4.3], "r²SCAN+rVV10": [1.99, 1.99, -2.7, 0.9, 3.4], "optB88-vdW": [1.94, 1.94, -2.2, 1.3, 3.7], "RPBE": [0.45, 0.45, 13.0, 13.1, 13.1], "log10_prefactor": 18.4}], "SiH4*": [{"step": "SiH4* → SiH3* + H*", "values": "as above"}, {"step": "SiH4* → SiH4(g)", "rev-vdW-DF2": [1.11, 1.11, 4.5, 6.4, 7.8], "r²SCAN+rVV10": [1.18, 1.18, 3.7, 5.8, 7.2], "optB88-vdW": [1.02, 1.02, 5.5, 7.2, 8.5], "RPBE": [0.44, 0.44, 11.6, 12.3, 12.8], "log10_prefactor": 16.2}], "CH3*": [{"step": "CH3* → CH2* + H*", "values": "as above"}, {"step": "CH3* → CH3(g)", "rev-vdW-DF2": [2.33, 2.33, -7.0, -2.9, -0.1], "r²SCAN+rVV10": [2.25, 2.25, -6.2, -2.2, 0.5], "optB88-vdW": [2.3, 2.3, -6.7, -2.7, 0.2], "RPBE": [1.8, 1.8, -1.4, 1.7, 3.9], "log10_prefactor": 17.5}], "(Cp)*": [{"step": "(Cp)* → cyclo[CCHCHCHCH]* + H*", "rev-vdW-DF2": [0.13, 1.44, -1.1, 1.3, 2.9], "r²SCAN+rVV10": [0.13, 1.53, -2.1, 0.5, 2.3], "optB88-vdW": [0.15, 1.53, -2.1, 0.5, 2.3], "RPBE": [0.32, 1.64, -3.3, -0.5, 1.4], "bonds_at_the_saddle": "C–H 1.67 Å", "log10_prefactor": 13.9}]}, "the_precursor_alone": {"about": "One dose and purge of the precursor on the clean face at 400 °C, in rev-vdW-DF2's simulation.", "gases_given_off_less_taken_up_per_nm2": {"H2(g)": 7.7, "Ti(CH3)2Cp2(g)": -1.3, "CH4(g)": 0.016}, "left_on_each_nm2": {"Si*": 3.4, "C2*": 3.0, "cyclo[CCCHCHCH]*": 1.3, "CCHC*": 0.52, "CCHCHC*": 0.26, "Ti(cyclo[CCHCHCHCH])*": 0.064}, "one_of_its_routes": "TiSi2(s) + Ti(CH3)2Cp2(g) → 2 TiSi(s) + 2 cyclo[CCCHCHCH]* + 5 H2(g) + C2*", "steps": [{"step": "Ti(CH3)2Cp2(g) → Ti(CH3)2Cp2*", "values": "as above"}, {"step": "Ti(CH3)2Cp2* → Ti(CH3)Cp2* + CH3*", "values": "as above"}, {"step": "Ti(CH3)Cp2* → Ti(CH3)(Cp)* + (Cp)*", "values": "as above"}, {"step": "Ti(CH3)(Cp)* → Ti(Cp)* + CH3*", "values": "as above"}, {"step": "CH3* → CH2* + H*", "times": "2", "values": "as above"}, {"step": "CH2* → CH* + H*", "times": "2", "values": "as above"}, {"step": "CH* → C* + H*", "times": "2", "values": "as above"}, {"step": "2 C* → C2*", "values": "as above"}, {"step": "Ti(Cp)* → Ti(cyclo[CCHCHCHCH])* + H*", "values": "as above"}, {"step": "Ti(cyclo[CCHCHCHCH])* → Ti* + cyclo[CCHCHCHCH]*", "values": "as above"}, {"step": "Ti* → Ti(s)", "values": "as above"}, {"step": "Ti(Cp)* + (Cp)* → TiCp2*", "values": "as above"}, {"step": "TiCp2* → Ti(cyclo[CCHCHCHCH])(Cp)* + H*", "values": "as above"}, {"step": "Ti(cyclo[CCHCHCHCH])(Cp)* → Ti(Cp)* + cyclo[CCHCHCHCH]*", "values": "as above"}, {"step": "cyclo[CCHCHCHCH]* → cyclo[CCCHCHCH]* + H*", "times": "2", "values": "as above"}, {"step": "2 H* → H2*", "times": "5", "rev-vdW-DF2": [0.09, 0.53, 7.7, 8.7, 9.4], "r²SCAN+rVV10": [0.08, 8.0, 8.9, 9.5], "optB88-vdW": [0.07, 0.58, 7.2, 8.2, 9.0], "RPBE": [0.02, 0.5, 8.0, 8.9, 9.6], "bonds_at_the_saddle": "H–H 1.12 Å", "log10_prefactor": 13.3}, {"step": "H2* → H2(g)", "times": "5", "rev-vdW-DF2": [0.39, 0.39, 10.4, 10.9, 11.3], "r²SCAN+rVV10": [0.43, 0.43, 9.9, 10.5, 11.0], "optB88-vdW": [0.38, 0.38, 10.4, 11.0, 11.3], "RPBE": [0.17, 0.17, 12.7, 12.8, 12.9], "log10_prefactor": 14.3}, {"step": "TiSi2(s) → TiSi(s) + Si*", "times": "2", "reaction_energy_eV": {"r²SCAN+rVV10": -0.6, "optB88-vdW": -0.61, "RPBE": -0.53}}, {"step": "1/2 Ti(s) + Si* → 1/2 TiSi2(s)", "times": "2", "values": "as above"}]}, "by_thermodynamics": {"about": "Each reactant's most favourable overall reaction by itself or with the film, whatever its rate, among the calculated solids and this network's gases, by rev-vdW-DF2's free energy at 300 °C.", "Ti(CH3)2Cp2": {"reaction": "11/3 TiSi2(s) + Ti(CH3)2Cp2(g) → 22/3 SiC(s) + 14/3 TiC(s) + 8 H2(g)", "electronic energy, and free energy at 200, 300 and 400 °C with each gas at 1 bar, in eV": {"rev-vdW-DF2": [-6.19, -11.1, -11.76, -12.43], "r²SCAN+rVV10": [-6.89, -11.8, -12.46, -13.13], "optB88-vdW": [-7.34, -12.25, -12.91, -13.58], "RPBE": [-2.27, -7.18, -7.84, -8.51]}, "agreement": "The functionals agree on the sign at 300 °C, where they differ by up to 5.07 eV, or 45% of its mean size."}, "SiH4": {"reaction": "SiH4(g) → Si(s) + 2 H2(g)", "electronic energy, and free energy at 200, 300 and 400 °C with each gas at 1 bar, in eV": {"rev-vdW-DF2": [-0.24, -0.74, -0.84, -0.94], "r²SCAN+rVV10": [-0.18, -0.69, -0.78, -0.88], "optB88-vdW": [-0.2, -0.7, -0.8, -0.9], "RPBE": [0.0, -0.6, -0.7]}}}, "decomposition_in_the_gas": {"method": "Single points in Gaussian bases in our DFT code, on PBE0-D3(BJ) structures, for the single steps that a search with the learned potential OrbMol-v2 found likeliest. Saddles have transition-state theory's rates, and bonds that break without one a ceiling, from rejoining at every collision. The rates are for 10 Pa of the vapour in 100 Pa of N2, and are forward ones alone, so less is lost where the products rejoin. Surfaces, chains and routes of several steps aren't counted, and can be far faster. Against 5 measured rates of silanes' and aluminium alkyls' eliminations at high pressure, the rates were off by a mean factor of 18.1 in ωB97M-V, 19.8 in PBE0-D3(BJ) and 86.0 in r²SCAN-D4. As free-energy barriers, in ωB97M-V, 8 differences between them of over 0.2 eV (0.68 on average) were 29% off, and 100% had the right sign. So ωB97M-V missed our pass mark (tenfold, with differences under 50% off and 85% right in sign). No transition metal's rate was checked, nor the slowing at low pressure. These rates aren't in the simulation.", "Ti(CH3)2Cp2": {"fastest_at_400_°C": "Ti(CH3)2Cp2 → Ti(CH3)Cp2 + CH3", "log10 of a ceiling on the calculated channels' forward rate per second at 200, 300 and 400 °C": {"ωB97M-V": [1.0, 4.1, 6.0], "PBE0-D3(BJ)": [1.0, 4.1, 6.0], "r²SCAN-D4": [0.5, 3.6, 5.8], "ωB97M(2)": [-0.6, 2.1, 4.5], "CCSD(T)": [-0.4, 2.2, 4.4]}}, "SiH4": {"fastest_at_400_°C": "SiH4 → SiH2 + H2", "doubts": ["This molecule is one of the check's. At 837 °C and high pressure, ωB97M-V's rate for single molecules is 7.4 times too slow."], "log10 of the calculated channels' forward rate per second at 200, 300 and 400 °C": {"ωB97M-V": [-13.9, -9.4, -6.3], "PBE0-D3(BJ)": [-14.8, -10.2, -6.9], "r²SCAN-D4": [-15.2, -10.5, -7.2], "ωB97M(2)": [-14.9, -10.2, -7.0], "CCSD(T)": [-14.4, -9.8, -6.7]}}}}, "simulated_growth": {"about": "Simulated every 25 °C. Growth is the metal's atoms a nm² in the last cycle, and counts from 0.15. It's unlimited, as in chemical vapour deposition, if it's over 30 or if a dose of the precursor by itself still deposits over a quarter as much after 200 to 1,900 s of it, on the shared steps, which lack any traps or routes that this cycle's add. That deposit may then still be changing, by tenfold or more. What one reactant deposits otherwise is named at about that share, and etching is a net loss of the metal. Such rates assume an endless supply of gas. Self-limited growth needn't be saturated, since the cycle may clear the residues that stop a reactant by itself. A window is where growth is self-limited, the metal's share of the deposit is within 9 at.% of the film's, the precursor doesn't go on depositing with its residues, and no foreign solid is named. One is named only if it's favoured at the end of every dose (in unlimited growth, of the precursor's), among the elements and the incomplete set of compounds, nearly all binary, that were calculated. The face also has to hold over one atom a nm² of each of its foreign elements, even if only in whole ligands, so a solid may be favoured within a window too. Of several, the one that gains most for each of its atoms is named, though another may be more stable. All four functionals put every checked deposition from a halide, a carbonyl or RuO4 too far uphill, by about half of its enthalpy's mean size, so a lack of growth, or etching, may be false even where they agree.", "doubt": "The precursor's carbon has no sink in the model's main runs, so any that stays shuts the face, and limits the growth by assumption. A lack of deposition by the precursor alone, or a window's upper end, is therefore no sign that it's stable. In the other limit, if its carbon can also become graphite with no barrier, which may be too easy, the precursor alone first goes on depositing at 375 °C in rev-vdW-DF2. Only bare C atoms and chains become graphite, so any other fragments can jam the face, and delay that by over 100 K. Near or below the simulated amounts of Si*, DFT's layers rebuild the face or react, so their saturation is unsure, and a real face may go on reacting.", "rev-vdW-DF2": {"outcomes": {"50 to 100 °C": "no growth of TiSi2, with solid SiC favoured", "125 to 225 °C": "no growth of TiSi2, with solid C favoured", "250 to 325 °C": "no growth of TiSi2, with solid SiC favoured", "350 to 375 °C": "no growth of TiSi2, with solid C favoured", "400 to 650 °C": "no growth of TiSi2, with solid SiC favoured"}, "°C": [100, 150, 200, 250, 300, 350, 400], "Ti in a cycle": [0, 0, 0, 0, 0, 0, 0], "Si in a cycle": [0, 0, 0, 0, 0, 0, 0], "Ti from the precursor alone, with no sink for its carbon": [0, 0, 0, 0, 0.013, 0, 0], "Ti from the precursor alone, if its residues can form solids, and its carbon graphite, with no barrier": [0, 0, 0, 0, 0.013, 0.057, 0.48], "still_changing_in_the_last_cycle": "300 °C", "C left in broken ligands by its first dose": [12, 19, 20, 18, 18, 17, 16], "at_400_°C_where_the_cycles_give_no_growth": {"left_on_each_nm2": {"Si*": 16, "C2*": 7.8}, "most_limiting_step": "The face is still slowly filling with C, of which the doses remove less than they bring."}}, "r²SCAN+rVV10": {"outcomes": {"50 to 75 °C": "no growth of TiSi2, with solid SiC favoured", "100 to 150 °C": "no growth of TiSi2, with solid C favoured", "175 to 375 °C": "no growth of TiSi2, with solid SiC favoured", "400 to 425 °C": "no growth of TiSi2, with solid C favoured", "450 to 650 °C": "no growth of TiSi2, with solid SiC favoured"}, "°C": [100, 150, 200, 250, 300, 350, 400], "Ti in a cycle": [0, 0, 0, 0, 0, 0, 0], "Si in a cycle": [0, 0, 0, 0.0058, 0, 0, 0], "Ti from the precursor alone, with no sink for its carbon": [0, 0, 0, 0, 0.022, 0, 0], "Ti from the precursor alone, if its residues can form solids, and its carbon graphite, with no barrier": [0, 0, 0, 0, 0.021, 0, 0.16], "still_changing_in_the_last_cycle": "275 to 300 °C", "C left in broken ligands by its first dose": [14, 16, 20, 22, 25, 20, 18], "at_400_°C_where_the_cycles_give_no_growth": {"left_on_each_nm2": {"Si*": 16, "C2*": 7.1, "cyclo[CCCHCHCH]*": 0.47, "CCHCHC*": 0.24}}}, "optB88-vdW": {"outcomes": {"50 to 75 °C": "no growth of TiSi2, with solid SiC favoured", "100 to 150 °C": "no growth of TiSi2, with solid C favoured", "175 to 325 °C": "no growth of TiSi2, with solid SiC favoured", "350 to 425 °C": "no growth of TiSi2, with solid C favoured", "450 to 650 °C": "no growth of TiSi2, with solid SiC favoured"}, "°C": [100, 150, 200, 250, 300, 350, 400], "Ti in a cycle": [0, 0, 0, 0.0071, 0, 0, 0], "Si in a cycle": [0, 0, 0, 0.014, 0, 0, 0], "Ti from the precursor alone, with no sink for its carbon": [0, 0, 0, 0, 0.017, 0, 0], "Ti from the precursor alone, if its residues can form solids, and its carbon graphite, with no barrier": [0, 0, 0, 0, 0.018, 0.19, 0.94], "still_changing_in_the_last_cycle": "275 °C", "C left in broken ligands by its first dose": [14, 19, 20, 21, 20, 19, 18], "at_400_°C_where_the_cycles_give_no_growth": {"left_on_each_nm2": {"Si*": 16, "C2*": 7.2, "CCHCHC*": 0.63}}}, "RPBE": {"outcomes": {"50 to 100 °C": "no growth of TiSi2, with solid SiC favoured", "125 to 150 °C": "no growth of TiSi2, with solid C favoured", "175 to 650 °C": "no growth of TiSi2, with solid SiC favoured"}, "°C": [100, 150, 200, 250, 300, 350, 400], "Ti in a cycle": [0, 0, 0, 0, 0, 0, 0], "Si in a cycle": [0, 0, 0, 0, 0, 0, 0], "Ti from the precursor alone, with no sink for its carbon": [0, 0, 0, 0, 0.01, 0, 0], "Ti from the precursor alone, if its residues can form solids, and its carbon graphite, with no barrier": [0, 0, 0, 0, 0.012, 0, 0], "C left in broken ligands by its first dose": [4.7, 9.8, 8.1, 9.2, 9.8, 9.8, 9.1], "at_400_°C_where_the_cycles_give_no_growth": {"left_on_each_nm2": {"Si*": 14, "C2*": 3.2, "cyclo[CCCHCHCH]*": 0.48}}}, "rev-vdW-DF2, if every adsorbate crowds every other": {"50 to 400 °C": "no growth of TiSi2, with solid SiC favoured", "425 to 650 °C": "no growth of TiSi2"}}, "one_simulated_cycle": {"about": "Cycle 100 of rev-vdW-DF2's simulation at 400 °C, on each nm². Only the largest amounts are given.", "doses": [{"dose": "Ti(CH3)2Cp2", "gases_given_off_less_taken_up": {}, "left_after_its_purge": {"Si*": 16, "C2*": 7.8}, "change_in_solids": {}}, {"dose": "SiH4", "gases_given_off_less_taken_up": {}, "left_after_its_purge": {"Si*": 16, "C2*": 7.8}, "change_in_solids": {}}]}, "simulated_window_up_to_400_°C": {"rev-vdW-DF2": "none", "r²SCAN+rVV10": "none", "optB88-vdW": "none", "RPBE": "none", "agreement": "No functional has one.", "rev-vdW-DF2, if every adsorbate crowds every other": "none"}}